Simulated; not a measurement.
{"material": "rutile TiO₂ with 1 Ba for Ti and 2 interstitial H in 8 formula units, in the lowest arrangement found, stress-free", "wanted": "its permittivity, soft modes and gap, as a capacitor's dielectric", "series": ["rutile TiO₂ with 1 Ba for Ti in 8 formula units, made neutral, in the lowest arrangement found, stress-free: what makes it neutral changes", "rutile TiO₂ with 1 M for Ti and 2 interstitial H in 8 formula units, in the lowest arrangement found, stress-free: M changes", "rutile TiO₂ with n times 1 Ba for Ti and 2 interstitial H, in the lowest arrangement found, stress-free: the share changes"], "method": "Plane-wave PAW DFT in VASP 6.6.1 (a patched build, r10 and r13), at 0 K and without spin, in a neutral periodic cell, Ti₇BaH₂O₁₆. It has a cutoff of 600 eV, mostly the GW potentials, a correction for Pulay stress, and 16 k-points, moved a quarter of a step off Γ. The learned potential PET-MAD relaxed all 79 distinct arrangements of the added and missing atoms. It then searched for distortions from 222 shaken starts, and PBEsol relaxed its lowest 7 minima and went on from the lowest. The arrangements had two searches, of which the second and longer favoured symmetric ones, and replaced the first only if PBEsol put it 3 meV per formula unit lower. Each functional relaxed the atoms and the lattice itself, and went on downhill wherever a vibration at Γ was unstable, alone or with a strain, whose stiffness was taken from the learned potential. So only distortions with this cell's period were tried. Force constants are by central differences: along all 75 directions in PBEsol, and along the soft and polar ones (16 in r²SCAN+rVV10 and 17 in the LDA) in the others, with PBEsol's between the rest. Optical permittivities and Born charges are by perturbation theory, which VASP doesn't have for meta-GGAs. So each permittivity that is labelled r²SCAN+rVV10 has that functional's structure and forces, but PBEsol's optical part and Born charges on that structure. For fields of 1 MV/cm, the atoms are relaxed at fixed strain under the field's forces on their zero-field Born charges, with the symmetry that the field leaves. Gaps are on a finer mesh through Γ. A hybrid's is for the r²SCAN+rVV10 structure, as PBEsol's gap there plus the hybrid's change from it on a coarse mesh. The dielectric-dependent hybrid is PBE0 with its share of exact exchange set to 1 over PBEsol's mean optical permittivity there.", "definitions": "Permittivities are relative and at fixed strain, for one domain with classical ions at 0 K, and have no part from moving walls, hopping defects or carriers. a, b and c are the conventional axes of the ideal rutile structure, as this cell deforms them. Where it shears them, values along a, b and c are along the three perpendicular directions that lie nearest to them. A mean is a third of the trace. A numerical range is for every force constant being 0.1 eV/Å² stiffer or softer, and a permittivity is given as over a value where a direction that carries a dipole is too flat to resolve. The permittivity between two fields is the change in electric displacement over the change in field, each applied to the relaxed cell. An axis's soft mode is the lowest transverse vibration that gives at least a tenth of the ions' permittivity along it, or else the one that gives most. Where several give about a tenth, a slight change in the forces can change which that is. A negative frequency is an imaginary one. A polar distortion is one that allows a polarisation which the ions on their ideal sites wouldn't, and may be only a dopant's off-centring. Shifts are from the nearest ideal sites, less the anions' mean shift. Their polarisation has no part from the electrons, and includes that of the atoms that move around a dopant or vacancy, which isn't ferroelectricity. Space groups hold within 0.012 Å, and coordinations are Hoppe's effective ones. A cell's framework is the bonds of the cations on Ti's sites, up to 1.3 times each one's mean length. The cell counts as its phase while it keeps most of the ideal framework's bonds, gains few others, and keeps roughly its shape, so it may be tilted, distorted, or rebuilt around a dopant.", "known_errors": ["Against measurements, where the first method is judged by marks that were set beforehand. In these checks alone, a cell with any polar distortion counts as having a 1/ε of 0, since none of the measured crystals is ferroelectric.", "1/ε of rutile, anatase, SnO₂ and GeO₂ at room temperature, in r²SCAN+rVV10, PBEsol and the LDA: 7 values are off by a mean 27%, 31% and 21%, or with signs −23%, −31% and −19% (mark 20%). That misses.", "1/ε of rutile, titanates and BaZrO₃ under 50 K, in r²SCAN+rVV10, PBEsol and the LDA: 6 values are off by a mean 32%, 49% and 31%, or with signs −27%, −49% and −2.7% (mark 20%). That misses.", "1/ε between undoped oxides or their axes, in r²SCAN+rVV10, PBEsol and the LDA: 20 changes are off by 23%, 24% and 26% of their mean size (mark 50%); the sign is right in 20, 20 and 20 of 20 (mark 80%). That passes. Scored again afterwards, with each polar cell's own permittivity: 20 changes are off by 24%, 26% and 26% of their mean size; the sign is right in 20, 19 and 20 of 20.", "1/ε with doping or alloying, in rutile, perovskites and MgO, where Al in rutile has only a sign, in r²SCAN+rVV10, PBEsol and the LDA: 7 changes are off by 132%, 122% and 136% of their mean size (mark 50%); the sign is right in 8, 5 and 7 of 10 (mark 80%). That misses. Scored again afterwards, with each polar cell's own permittivity: 7 changes are off by 62%, 72% and 63% of their mean size; the sign is right in 8, 6 and 7 of 10.", "SrTiO₃'s permittivity between ±1 MV/cm at room temperature, from a fit that is probably extrapolated, and which of two directions in rutile a field lowers more, in r²SCAN+rVV10, PBEsol and the LDA: 1 value is off by 39%, 54% and 17%, or with signs 39%, 54% and 17% (mark 30%); the sign is right in 1, 1 and 1 of 1 (mark 100%). That misses.", "Undoped oxides' soft modes at room temperature, in r²SCAN+rVV10, PBEsol and the LDA: 11 values are off by a mean 17%, 27% and 15%, or with signs −14%, −27% and −9% (mark 15%). That misses.", "Undoped oxides' lattice constants at room temperature, in r²SCAN+rVV10, PBEsol and the LDA: 12 values are off by a mean 0.2%, 0.3% and 1.2%, or with signs −0.2%, −0.3% and −1.2% (mark 0.5%). That passes.", "Undoped oxides' optical permittivity, which for the first method is PBEsol's on its structure, in r²SCAN+rVV10, PBEsol and the LDA: 7 values are off by a mean 15%, 16% and 15%, or with signs 15%, 16% and 15% (mark 10%). That misses.", "Undoped oxides' gaps, mostly optical ones, in HSE06, the dielectric-dependent hybrid, r²SCAN+rVV10, PBEsol and the LDA: 18 values are off by a mean 8%, 6%, 29%, 42% and 40%, or with signs −2.6%, 3.0%, −29%, −42% and −40% (mark 10%); 11 changes are off by 38%, 20%, 38%, 48% and 43% of their mean size (mark 50%); the sign is right in 10, 11, 10, 9 and 10 of 11 (mark 80%). That passes.", "Undoped rutile TiO₂ is much too soft here. Its permittivity in r²SCAN+rVV10 is about 270 along a and 440 along c, against a measured 90 and 167 at room temperature, and 115 and 251 at 4 K (Samara and Peercy). So it probably turns polar too readily with strain or dopants. In PBEsol even the stress-free crystal distorts, by its vibration at (½, ½, ¼), which the real one doesn't.", "A ferroelectric cell's permittivity is that of one frozen domain. So a dopant or strain that makes it more polar can lower it here, and yet raise it at room temperature, by bringing the Curie point nearer. No such permittivity has a check against measurements.", "A finer k-mesh moved a soft mode's force constant by up to 0.1 eV/Å² in rutile, anatase and SrTiO₃, which is about 3% of a permittivity of 100, and 30% of one of 1,000. Equivalent axes can differ by as much. Four cases were repeated whole on finer meshes, which moved their gaps by under 1%.", "In the first 63 repeats in Quantum ESPRESSO, with other potentials, PBEsol's 1/ε differed by a median 3%. Soft crystals differed more: KTaO₃'s permittivity was about 330 here and 2,500 there, and BaO's 109 and 75.", "A doped cell is one arrangement, and not an average over them. So the arrangement, and the cell's shape, can decide the sign of a change, and of a trend with the share.", "The learned potential slightly favours polar forms. Of the first 135 cells that were searched again from another seed, two ended lower, by 1 and 4 meV per formula unit. "], "static_permittivity_along_a_b_c": {"r²SCAN+rVV10": [36.8, 33.4, 32.6], "PBEsol": [38.7, 35.1, 35.0], "LDA": [34.2, 30.0, 31.0]}, "mean_static_permittivity": {"r²SCAN+rVV10": 34.2, "PBEsol": 36.2, "LDA": 31.7}, "principal_static_permittivities": {"r²SCAN+rVV10": [14.3, 32.6, 55.8], "PBEsol": [14.8, 35.0, 58.9], "LDA": [14.0, 31.0, 50.2]}, "optical_permittivity_along_a_b_c": {"PBEsol on the r²SCAN+rVV10 structure": [5.66, 5.42, 5.94], "PBEsol": [5.62, 5.39, 5.91], "LDA": [5.74, 5.45, 6.01]}, "along a (the most polarisable axis in PBEsol)": {"static_permittivity's_numerical_range": {"r²SCAN+rVV10": [35.8, 38.0], "PBEsol": [37.6, 40.1], "LDA": [33.1, 35.8]}, "permittivity_between_fields_of_±1_MV_per_cm": {"r²SCAN+rVV10": 36.7, "PBEsol": 38.5, "LDA": 34.1}, "polarisation_gained_in_each_field_uC_per_cm2": {"r²SCAN+rVV10": [3.2, 3.12], "PBEsol": [3.38, 3.27], "LDA": [2.96, 2.89]}, "energy_stored_in_each_field_J_per_cm3": {"r²SCAN+rVV10": [1.6, 1.55], "PBEsol": [1.69, 1.62], "LDA": [1.48, 1.43]}}, "soft_mode_along_a_b_c_per_cm": {"r²SCAN+rVV10": [243, 243, 161], "PBEsol": [91, 204, 153], "LDA": [83, 254, 228]}, "its_share_of_the_ions'_permittivity": {"r²SCAN+rVV10": [0.47, 0.34, 0.11], "PBEsol": [0.11, 0.11, 0.13], "LDA": [0.12, 0.26, 0.12]}, "the_cell's_lowest_and_highest_optical_vibration_per_cm": {"PBEsol": [69, 3523]}, "gap_eV": {"r²SCAN+rVV10": 3.0, "PBEsol": 2.61, "LDA": 2.63, "HSE06": 4.21, "dielectric-dependent hybrid": 4.26}, "dielectric-dependent_hybrid's_share_of_exact_exchange": 0.176, "space_group": {"r²SCAN+rVV10": "Cm, whose arrangement is itself polar", "PBEsol": "Cm, whose arrangement is itself polar", "LDA": "Cm, whose arrangement is itself polar"}, "a_b_c_A": {"r²SCAN+rVV10": [5.179, 4.914, 2.991], "PBEsol": [5.188, 4.941, 2.979], "LDA": [5.152, 4.854, 2.957]}, "angles_deg": {"r²SCAN+rVV10": [90.0, 90.0, 101.7], "PBEsol": [90.0, 90.0, 102.1], "LDA": [90.0, 90.0, 101.6]}, "volume_per_formula_unit_A3": {"r²SCAN+rVV10": 37.27, "PBEsol": 37.34, "LDA": 36.22}, "mean_polar_shift_of_Ti_along_a_b_c_A": {"r²SCAN+rVV10": [-0.017, 0.009, 0.0], "PBEsol": [-0.022, 0.012, 0.0], "LDA": [-0.022, 0.011, 0.0]}, "polarisation_of_the_ions'_shifts_by_formal_charges_uC_per_cm2": {"r²SCAN+rVV10": 5.8, "PBEsol": 5.4, "LDA": 5.1}, "what_explains_them_in_r²SCAN+rVV10": {"by_element": {"Ti": {"mean_bond_A": 1.924, "shortest_bond_A": 1.806, "coordination": 5.2, "largest_shift_A": 0.64, "mean_PBEsol_born_charge_along_a_b_c_e": [5.5, 5.16, 5.96]}, "Ba": {"mean_bond_A": 2.547, "shortest_bond_A": 2.408, "coordination": 5.8, "largest_shift_A": 0.72, "mean_PBEsol_born_charge_along_a_b_c_e": [2.98, 2.64, 3.02]}, "O": {"largest_shift_A": 0.71, "mean_PBEsol_born_charge_along_a_b_c_e": [-2.65, -2.49, -2.84]}, "H": {"mean_bond_A": 0.968, "shortest_bond_A": 0.968, "coordination": 1.0, "largest_shift_A": 0.33, "mean_PBEsol_born_charge_along_a_b_c_e": [0.42, 0.54, 0.31]}}, "framework's_bonds": {"ideal": 48, "lost": 3, "new": 3}, "valence_edge": {"over_the_mean_potential_at_the_oxygen_cores_eV": 122.32, "elements'_shares": {"O": 0.97}}, "conduction_edge": {"over_the_mean_potential_at_the_oxygen_cores_eV": 125.32, "elements'_shares": {"Ti": 0.94, "O": 0.06}}}, "changes": {"from": "rutile TiO₂, stress-free", "1000 over the mean static permittivity": {"r²SCAN+rVV10": 26.1, "PBEsol": 25.5, "LDA": 27.4, "methods_agree_on_the_sign": "yes"}, "the permittivity between fields of ±1 MV/cm along the most polarisable axis": {"r²SCAN+rVV10": -267.3, "PBEsol": -376.5, "LDA": -237.9, "methods_agree_on_the_sign": "yes"}, "the gap, in eV": {"r²SCAN+rVV10": 0.79, "PBEsol": 0.74, "LDA": 0.79, "HSE06": 0.81, "dielectric-dependent hybrid": 1.26, "methods_agree_on_the_sign": "yes"}}, "r²SCAN+rVV10_structure": {"cell_A": [[4.642, 4.37, 0.0], [5.664, -5.403, 0.0], [-5.153, 0.517, -5.982]], "fractional_positions": {"Ti": "0.3735 0.9529 0.7500; 0.1457 0.5577 0.2780; 0.2443 0.2284 0.4908; 0.6177 0.0297 0.2220; 0.9907 0.0318 0.9808; 0.7599 0.8010 0.5192; 0.5036 0.4876 0.0092", "Ba": "0.8483 0.4621 0.7500", "O": "0.3704 0.1838 0.7500; 0.3838 0.4956 0.7500; 0.0698 0.7712 0.5110; 0.4534 0.7694 0.5161; 0.1346 0.3208 0.2756; 0.1038 0.9290 0.2021; 0.2447 0.5098 0.0717; 0.8672 0.0749 0.7500; 0.9000 0.7646 0.7500; 0.5021 0.1692 0.4255; 0.9230 0.1882 0.4283; 0.6517 0.4768 0.2979; 0.3088 0.0102 0.9890; 0.6873 0.0033 0.9839; 0.6091 0.7952 0.2244; 0.8266 0.4937 0.0745", "H": "0.2379 0.8666 0.1959; 0.7920 0.4207 0.3041"}}, "notes_on_the_results": {"doubts": ["The rutile cell is partly rebuilt, since its framework has 3 bonds that the ideal phase lacks."]}, "run_times": ["a search with the learned potential PET-MAD, 2 runs (26 atoms): 315 to 456 s each on 16 vCPUs (AMD EPYC).", "a search with the learned potential PET-MAD, 2 runs (26 atoms): 266 to 269 s each on 32 vCPUs (Intel Xeon).", "PBEsol relaxation in VASP, 18 runs (26 atoms): 196 to 1,132 s each on 16 vCPUs (AMD EPYC, Intel Xeon).", "PBEsol forces on displaced atoms in VASP, 20 runs (26 atoms): 669 to 3,645 s each on 16 vCPUs (AMD EPYC, Intel Xeon).", "r²SCAN+rVV10 relaxation in VASP, 9 runs (26 atoms): 555 to 1,434 s each on 16 vCPUs (AMD EPYC, Intel Xeon).", "PBEsol permittivity and Born charges by perturbation theory in VASP, 4 runs (26 atoms): 779 to 1,532 s each on 16 vCPUs (AMD EPYC).", "r²SCAN+rVV10 forces on displaced atoms in VASP, 13 runs (26 atoms): 765 to 1,514 s each on 16 vCPUs (AMD EPYC, Intel Xeon).", "LDA relaxation in VASP, 5 runs (26 atoms): 176 to 672 s each on 16 vCPUs (AMD EPYC, Intel Xeon).", "LDA forces on displaced atoms in VASP, 11 runs (26 atoms): 91 to 1,186 s each on 16 vCPUs (AMD EPYC, Intel Xeon).", "r²SCAN+rVV10 relaxation under constant forces in VASP, 2 runs (26 atoms): 1,620 to 1,724 s each on 16 vCPUs (AMD EPYC).", "r²SCAN+rVV10 levels on a fine mesh in VASP (26 atoms): 520 s on 16 vCPUs (AMD EPYC).", "PBEsol relaxation under constant forces in VASP, 2 runs (26 atoms): 362 to 372 s each on 16 vCPUs (AMD EPYC).", "PBEsol levels on a fine mesh in VASP, 3 runs (26 atoms): 245 to 470 s each on 16 vCPUs (AMD EPYC).", "LDA permittivity and Born charges by perturbation theory in VASP (26 atoms): 1,211 s on 16 vCPUs (AMD EPYC).", "LDA relaxation under constant forces in VASP, 2 runs (26 atoms): 295 to 324 s each on 16 vCPUs (AMD EPYC).", "LDA levels on a fine mesh in VASP (26 atoms): 280 s on 16 vCPUs (AMD EPYC).", "HSE06 single point in VASP, 2 runs (26 atoms): 765 to 831 s each on 32 vCPUs (AMD EPYC).", "dielectric-dependent hybrid single point in VASP (26 atoms): 588 s on 32 vCPUs (Intel Xeon).", "a relaxation with the learned potential PET-MAD (26 atoms): 54 s on 8 vCPUs (AMD EPYC)."]}